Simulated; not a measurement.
{"formula": "Sr4PbI4", "space_group": "C2/m", "property": "phonon spectrum", "method": {"name": "harmonic phonons by finite displacements in r²SCAN+rVV10", "program": "The DFT code for the forces and phonopy 4.13 for the interpolation, with our own scripts for the force constants and sums", "known_error": "In our tests of r²SCAN on insulators without moments, the highest optical frequency at Γ, without any longitudinal shift, was typically 1.3% from the measured one (91 crystals) and the entropy at 298 K 1.2% (62), with nine in ten within about 6 and 4%, but one soft polar mode was 30% too low."}, "notes": ["The force constants are from frozen waves at 6 distinct wavevectors, on a superlattice that is at least 9 Å across.", "The LO–TO splitting is from Born charges and ε∞ found by perturbation theory with r²SCAN.", "The optical frequencies at Γ are without the shift of the longitudinal modes.", "On a superlattice under 10 Å across the displacements may be off by 5% or more, since it has few of the long waves on which they rest.", "The sums over the modes are given whether or not the crystal survives to each temperature, and leave out anharmonicity and thermal expansion.", "An instability between the calculated wavevectors could be missed, as could a weak one to a uniform strain.", "The Debye temperature is that of a Debye spectrum with the same mean frequency, and can lie far from the usual one, which rests on the sound waves.", "The dispersion's lines are in the reciprocal axes of the conventional cell, and run from Γ up to the wave that doubles the primitive cell. A point with * is interpolated, which is least sure for the lowest branches, and can make a real mode imaginary. At ζ = 0 the longitudinal modes have their shift for that direction. On a superlattice under 10 Å across, a low mode with * can be off by half or more, as one was in our test of HfVGe.", "Wavevectors q are in the reciprocal axes of the conventional cell.", "The vibrations are calculated without spin–orbit coupling, which can shift them with such heavy atoms.", "The remaining notes are on the crystal's structure and ground state.", "Without spin–orbit coupling, the gap in r²SCAN+rVV10 of a compound of Pb, Bi or Po can be far wider than the real one, as it is in PbTe and Bi₂Te₃."], "structure": {"cell": {"a": 15.756, "b": 4.828, "c": 11.442, "beta": 118.85}, "sites": [["Sr", "4i", 0.1857, 0, 0.2859], ["Sr", "4i", 0.4123, 0, 0.0965], ["Pb", "2a", 0, 0, 0], ["I", "4i", 0.195, 0, 0.7928], ["I", "4i", 0.3905, 0, 0.5816]], "relaxed_in": "r²SCAN+rVV10", "starting_structure": "a guess, made by putting other elements into another crystal's structure, and relaxing or resizing it with learned potentials"}, "values": {"has_imaginary_modes": false, "highest_frequency_cm-1": 158, "optical_frequencies_at_gamma_cm-1": [38, 42, 44, 48, 49, 53, 60, 63, 72, 73, 76, 82, 84, 88, 93, 95, 102, 109, 112, 117, 124, 127, 137, 139], "highest_longitudinal_frequency_at_gamma_cm-1": 158, "frequencies_at_zone_boundary_cm-1": {"q = (1, 0, 1/2)": [14, 28, 35, 38, 38, 39, 41, 45, 55, 56, 62, 69, 71, 76, 82, 85, 89, 93, 94, 102, 112, 118, 120, 128, 129, 139, 142], "q = (0, 0, 1/2)": [15, 18, 30, 30, 37, 46, 51, 53, 60, 61, 62, 62, 68, 74, 79, 80, 93, 94, 95, 102, 111, 114, 117, 123, 132, 148, 150], "q = (1, 0, 0)": [29, 30, 35, 35, 41, 42, 46, 48, 58, 58, 60, 61, 70, 71, 74, 80, 93, 95, 96, 102, 111, 112, 118, 129, 134, 145, 148], "q = (1/2, 1/2, 0)": [35, 39, 40, 47, 48, 51, 53, 56, 59, 64, 66, 69, 71, 72, 78, 81, 90, 94, 94, 104, 111, 113, 124, 127, 128, 137, 138], "q = (1/2, 1/2, 1/2)": [38, 41, 41, 45, 46, 49, 53, 57, 60, 66, 66, 68, 68, 72, 79, 81, 90, 94, 95, 103, 112, 117, 119, 124, 127, 137, 142]}, "dispersion_cm-1": {"(ζ, 0, 0)": {"ζ = 0": [0, 0, 0, 38, 42, 44, 48, 49, 54, 60, 63, 72, 73, 76, 82, 84, 93, 95, 95, 102, 111, 112, 117, 127, 127, 139, 153], "ζ = 1/2*": [16, 19, 27, 37, 42, 42, 45, 47, 56, 60, 61, 68, 72, 75, 76, 85, 93, 94, 95, 102, 108, 117, 118, 125, 129, 144, 151], "ζ = 1": [29, 30, 35, 35, 41, 42, 46, 48, 58, 58, 60, 61, 70, 71, 74, 80, 93, 95, 96, 102, 111, 112, 118, 129, 134, 145, 148]}, "(0, ζ, 0)": {"ζ = 0": [0, 0, 0, 38, 42, 44, 48, 49, 53, 60, 63, 72, 73, 76, 82, 84, 88, 95, 102, 102, 109, 112, 124, 127, 137, 139, 141], "ζ = 1/2*": [36, 41, 44, 45, 46, 52, 53, 56, 59, 66, 67, 68, 69, 72, 76, 85, 89, 94, 94, 103, 109, 118, 123, 126, 128, 137, 138], "ζ = 1": [29, 30, 35, 35, 41, 42, 46, 48, 58, 58, 60, 61, 70, 71, 74, 80, 93, 95, 96, 102, 111, 112, 118, 129, 134, 145, 148]}, "(0, 0, ζ)": {"ζ = 0": [0, 0, 0, 38, 42, 44, 48, 49, 54, 60, 63, 72, 73, 76, 82, 85, 92, 93, 95, 102, 112, 114, 117, 124, 127, 139, 156], "ζ = 1/4*": [9, 11, 25, 34, 36, 46, 49, 52, 55, 60, 63, 70, 73, 74, 77, 85, 93, 93, 95, 102, 111, 114, 117, 123, 130, 143, 154], "ζ = 1/2": [15, 18, 30, 30, 37, 46, 51, 53, 60, 61, 62, 62, 68, 74, 79, 80, 93, 94, 95, 102, 111, 114, 117, 123, 132, 148, 150]}}, "density_of_states": {"bin_width_cm-1": 10, "percent_of_modes": [0, 1, 3, 8, 13, 9, 13, 9, 7, 5, 9, 8, 7, 5, 4, 0]}, "mean_frequency_cm-1": 80, "mean_frequency_by_element_cm-1": {"Sr": 99, "Pb": 76, "I": 62}, "debye_temperature_of_the_mean_frequency_K": 153, "widest_gap_cm-1": 0, "zero_point_energy_meV_per_atom": 14.8, "vibrational_free_energy_meV_per_atom": {"50 K": 13, "100 K": 3, "200 K": -33, "298 K": -81, "600 K": -272, "1000 K": -586}, "vibrational_entropy_J_per_K_mol_atoms": {"50 K": 12.0, "100 K": 25.6, "200 K": 41.8, "298 K": 51.5, "600 K": 68.8, "1000 K": 81.5}, "isochoric_heat_capacity_J_per_K_mol_atoms": {"50 K": 16.3, "100 K": 22.1, "200 K": 24.2, "298 K": 24.6, "600 K": 24.9, "1000 K": 24.9}, "isochoric_specific_heat_at_298_K_J_per_g_K": 0.208, "mean_on_site_force_constant_N_per_m": {"Sr": 56, "Pb": 88, "I": 32}, "rms_displacement_along_one_axis_at_298_K_Å": {"Sr": 0.138, "Pb": 0.124, "I": 0.155}, "rms_displacement_along_one_axis_at_0_K_Å": {"Sr": 0.049, "Pb": 0.038, "I": 0.05}, "rms_displacement_by_axis_at_298_K_Å": {"Sr": {"a": 0.145, "b": 0.132, "c": 0.14}, "Pb": {"a": 0.135, "b": 0.115, "c": 0.126}, "I": {"a": 0.157, "b": 0.155, "c": 0.155}}}, "ground_state": {"method": "r²SCAN+rVV10", "program": "dft", "energy_above_hull_meV_per_atom": 0, "magnetic_order": "none"}, "notes_on_the_results": {"notes": ["The zone's boundary is listed only where a wave doubles the cell. The softest mode there has 42% of its kinetic energy on I, 34% on Sr and 24% on Pb.", "The spectrum has no gap wider than 6 cm⁻¹."]}, "run_times": {"this_property": ["r²SCAN+rVV10 single point, 86 runs: from 8 s (9 atoms, 160 k-points) to 2.5 min (18 atoms, 80 k-points) on 16 vCPUs, summing to 86 min.", "r²SCAN DFPT permittivity and Born charges with their ground state (9 atoms, 108 k-points, further k-points of its own for the field's response): 2.0 min on 16 vCPUs (Intel Xeon).", "phonopy, phonon spectrum and thermal properties from given force constants (9 atoms): 2 s on 4 vCPUs (Intel Xeon).", "phonopy, phonon density of states from given force constants (9 atoms): 2 s on 4 vCPUs (Intel Xeon).", "phonopy, phonon dispersion from given force constants (9 atoms): 2 s on 4 vCPUs (Intel Xeon).", "Together these used 23 vCPU-hours."]}}